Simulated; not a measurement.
{"formula": "Sr6Te3Se2S", "space_group": "C2/m", "property": "orbital make-up of the electronic states", "method": {"name": "r²SCAN+rVV10, with Löwdin's projections of the states", "program": "our DFT code", "known_error": "In our tests on 61 crystals, our DFT code and VASP agreed within 0.05 eV on a centre and 1 point on a share nine times in ten, but another choice of orbitals often changes a share by 10 to 60% of itself, and typically moves a centre by 0.1 eV, or by 0.3 for an early metal's d and 0.7 for a metal's p."}, "notes": ["Our DFT code projects the states on free atoms' orbitals, made orthogonal by Löwdin's method, and our own script averages over energy, so counts and shares are approximate.", "A shell's centre is the mean energy of the middle 80% of its filled states, over all its element's atoms, and its marks are the means around their 10% and 90% points. Its count includes its share of the bonds, so a formally empty shell has one too.", "Energies are from the valence-band top, and states are counted down to −17 eV. A shell may have gaps between its marks, so its centre is a mean and needn't be a level. Weight in a distant band can pull a mark far out, and the centre too.", "The shares of the highest filled and the lowest empty state are means over any states that are degenerate with them. Those within 0.3 eV can differ, since a flatter band nearby can outweigh that state.", "The rest of the states lies in shells that aren't named, such as most elements' outer s, or in no orbital, as between the atoms. Most metals' empty p shells aren't projected on, so their neighbours' counts and shares take in part of that weight.", "The empty d shell of Sr is projected on for the shares, and not for the counts.", "The d shell of Sr is wide enough to take in part of the neighbours' states, so its weight in the filled states can be too high.", "These states are calculated without spin–orbit coupling, which would split Se 4p and Te 5p.", "The remaining notes are on the crystal's structure and ground state.", "The gap in r²SCAN+rVV10 is typically 20 to 30% too narrow, by our tests.", "With spin–orbit coupling a gap in r²SCAN+rVV10 is usually too narrow, so it needn't be nearer the real one than the gap without."], "values": {"filled_shells": {"Te 5s": {"electrons_per_atom": 1.8, "centre_eV": -9.67, "lower_mark_eV": -9.8, "upper_mark_eV": -9.6}, "Te 5p": {"electrons_per_atom": 5.4, "centre_eV": -1.22, "lower_mark_eV": -2.3, "upper_mark_eV": -0.5}, "Se 4p": {"electrons_per_atom": 5.4, "centre_eV": -1.77, "lower_mark_eV": -2.6, "upper_mark_eV": -1.1}, "S 3p": {"electrons_per_atom": 5.4, "centre_eV": -1.93, "lower_mark_eV": -2.6, "upper_mark_eV": -1.3}}, "shares_within_0.3_eV_of_the_valence_band_top_percent": {"Te 5p": 76, "Sr 4d": 11, "Se 4p": 9, "S 3p": 3, "the rest": 1}, "shares_within_0.3_eV_of_the_conduction_band_bottom_percent": {"Sr 4d": 95, "Te 5p": 1, "Se 4p": 1, "the rest": 3}, "shares_of_the_highest_filled_state_percent": {"Te 5p": 77, "Se 4p": 13, "S 3p": 5, "Sr 4d": 4, "the rest": 1}, "shares_of_the_lowest_empty_state_percent": {"Sr 4d": 97, "the rest": 3}}, "structure": {"cell": {"a": 19.791, "b": 4.529, "c": 9.09, "beta": 103.54}, "sites": [["Sr", "4i", 0.1604, 0, 0.5901], ["Sr", "4i", 0.1699, 0, 0.0749], ["Sr", "4i", 0.4973, 0, 0.2646], ["Te", "2a", 0, 0, 0], ["Te", "4i", 0.3326, 0, 0.6657], ["Se", "4i", 0.334, 0, 0.1679], ["S", "2c", 0, 0, 0.5]], "relaxed_in": "r²SCAN+rVV10", "starting_structure": "a calculated one from the Alexandria database"}, "ground_state": {"method": "r²SCAN+rVV10", "program": "our DFT code", "energy_above_hull_meV_per_atom": 27, "magnetic_order": "none"}, "run_times": {"this_property": ["Our DFT code, r²SCAN+rVV10 single point with density of states, 2 runs (12 atoms, 108 k-points, 1,183-point k-mesh for the density of states): 69 to 80 s each on 16 vCPUs (AMD EPYC).", "Of these, the runs added for the analysis of the shells (methods run: r²SCAN+rVV10) used 21 vCPU-minutes.", "Of these, the runs added for the analysis of the band edges (methods run: r²SCAN+rVV10) used 18 vCPU-minutes.", "A calculation may also rest on runs that weren't added for it."]}}